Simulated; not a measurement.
{"formula": "Rb2SnTe5", "space_group": "I4/mcm", "property": "effective masses", "method": {"name": "r²SCAN+rVV10 without spin–orbit coupling or phonons, as the bare bands' conductivity masses, averaged over each edge's carriers at 300 K", "program": "The DFT code and BoltzTraP2 26.3.1", "known_error": "In our tests against HSE06 with spin–orbit coupling, r²SCAN's mean masses were 8% off for the electrons of 12 semiconductors and 13% off for the holes of nine, which were mostly too light."}, "notes": ["A carrier's mass is the harmonic mean over directions.", "The distance to the next band is the least at one k-point, among the states within 0.1 eV of the edge.", "Spin–orbit coupling on its heavy atoms can change the masses markedly.", "Coordinates of k are in the reciprocal axes of the conventional cell.", "The remaining notes are on the crystal's structure and ground state.", "Without spin–orbit coupling, a narrow gap in r²SCAN+rVV10 of a compound of Sb, Te, Hg or Tl can be too wide as well as too narrow."], "values": {"electron_mass_mₑ": 0.45, "electron_masses_by_direction_mₑ": {"in the ab plane": 0.46, "along c": 0.42}, "electron_density_of_states_mass_mₑ": 0.53, "effective_density_of_conduction_states_at_300_K_per_cm3": 9.7e+18, "conduction_bottom_at": "zone-boundary point k = (0, 0, 1)", "distance_to_the_next_conduction_band_eV": 0.15, "hole_mass_mₑ": 0.86, "hole_masses_by_direction_mₑ": {"in the ab plane": 1.8, "along c": 0.42}, "hole_density_of_states_mass_mₑ": 1.1, "effective_density_of_valence_states_at_300_K_per_cm3": 3e+19, "valence_top_at": "zone-boundary point k = (0, 0, 1)", "distance_to_the_next_valence_band_eV": 0.04}, "structure": {"cell": {"a": 8.676, "c": 15.517}, "sites": [["Rb", "4a", 0, 0, 0.25], ["Rb", "4c", 0, 0, 0], ["Sn", "4b", 0, 0.5, 0.25], ["Te", "4d", 0, 0.5, 0], ["Te", "16l", 0.1769, 0.6769, 0.1369]], "relaxed_in": "r²SCAN+rVV10", "starting_structure": "a calculated one from the Materials Project"}, "ground_state": {"method": "r²SCAN+rVV10", "program": "dft", "energy_above_hull_meV_per_atom": 0, "magnetic_order": "none"}, "notes_on_the_results": {"notes": ["The remaining notes are on the crystal's structure and ground state.", "The crystal's relaxation began in space group I4cm with 16 atoms in the primitive cell, and ended within 0.03 Å of the higher symmetry of space group I4/mcm."]}, "run_times": {"this_property": ["r²SCAN+rVV10 single point with band energies, 6 runs (16 atoms, 36 k-points): from 17 s (bands at 18 k-points) to 2.5 min (bands at 320 k-points) on 16 vCPUs (AMD EPYC), summing to 8.5 min.", "r²SCAN+rVV10 single point with band energies (16 atoms, 36 k-points, bands at 1 k-point): 26 s on 4 vCPUs (AMD EPYC).", "BoltzTraP2, band interpolation and Boltzmann transport (16 atoms, 9 bands, 610 irreducible k-points): 11 s on 4 vCPUs (Intel Xeon).", "Together these used 2.3 vCPU-hours."]}}